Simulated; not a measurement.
{"formula": "LiCl", "space_group": "Fm-3m", "property": "the band gap in the modified Becke–Johnson potential, a semilocal stand-in for a hybrid", "method": {"name": "the mBJ potential, starting from the crystal as relaxed in r²SCAN", "program": "VASP 6.6.1", "run_in": "mBJ", "in_general": "Tran and Blaha's potential (2009) is made for gaps. It is self-consistent on the ground state's structure and magnetic order, without spin–orbit coupling. In our tests against measured gaps, it erred by 0.2 eV without bias for 29 common s–p semiconductors, where r²SCAN was 0.55 too low. mBJ averaged 0.7 too low for wide-gap insulators, 0.4 for empty d shells and 1.3 for copper(I). Open d shells can be far off. VASP gives the potential and its levels, and our own scripts find the band edges.", "caveats": ["The authors of mBJ fitted its two parameters to the measured band gaps of 23 solids, and this crystal may have been among them."]}, "values": {"band_gap_in_mBJ_in_eV": 8.6, "excess_of_the_least_direct_gap_over_the_band_gap_in_mBJ_in_eV": 0}, "structure": {"cell": {"a": 5.113}, "sites": [["Li", "4a", 0, 0, 0], ["Cl", "4b", 0.5, 0.5, 0.5]], "relaxed_in": "r²SCAN", "starting_structure": "a measured one from the Crystallography Open Database"}, "notes_on_the_results": {"notes": ["Band gap in mBJ, by VASP, on the structure that r²SCAN gave: 8.60 eV, direct, at Γ.", "The potential's strength c, which follows from the cell's mean of |∇ρ|/ρ, is 1.34. Becke and Johnson's own potential has c = 1.", "Band gap in r²SCAN itself, by our DFT code in the ground state: 7.29 eV, direct, at Γ."]}, "run_times": {"this_calculation": ["VASP, mBJ ground state and band-edge search (2 atoms, 7×7×7 k-mesh): 26 s on 16 vCPUs (AMD EPYC)."]}}